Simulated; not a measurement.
{"formula": "CsRbIn2I8", "space_group": "R-3", "property": "relaxed structure and formation energy", "method": {"name": "r²SCAN+rVV10", "program": "our DFT code"}, "notes": ["A learned potential took the relaxation's first steps, and DFT finished it. No distortion of lower symmetry was looked for, except any that an order of spins or orbitals brings, so the crystal may be unstable against one.", "The values with spin–orbit coupling rest on a further run, with no atom moved. All the others leave it out. In our tests on six compounds, our DFT code and VASP differed by 0.01 eV per atom on average in the coupling's effect on the formation energy.", "The hull is built from a list of measured and predicted phases of these elements, in the same method. Most of those were relaxed by a learned potential and then loosely by DFT, which in a few left the potential's cell as it was.", "A label such as I1 counts that element's sites, in the structure's order.", "The formation energy is relative to bcc Cs, bcc Rb, fcc In and solid I₂.", "Our list of phases has no other structure of this formula, so none was compared.", "The gap of a halide in r²SCAN+rVV10 is typically 25 to 35% too narrow, by our tests.", "With spin–orbit coupling a gap in r²SCAN+rVV10 is usually too narrow, so it needn't be nearer the real one than the gap without."], "structure": {"cell": {"a": 7.852, "c": 32.203}, "sites": [["Cs", "3a", 0, 0, 0], ["Rb", "3b", 0, 0, 0.5], ["In", "6c", 0, 0, 0.2577], ["I", "6c", 0, 0, 0.3421], ["I", "18f", 0.0223, 0.3962, 0.5629]], "relaxed_in": "r²SCAN+rVV10", "before_relaxation": {"source": "a calculated one from the Alexandria database", "space_group": "R-3", "cell": {"a": 8.082, "c": 34.048}, "sites": [["Cs", "3a", 0, 0, 0], ["Rb", "3b", 0, 0, 0.5], ["In", "6c", 0, 0, 0.2573], ["I", "6c", 0, 0, 0.3382], ["I", "18f", 0.0172, 0.3946, 0.5646]]}}, "values": {"formation_energy_eV_per_atom": -1.02, "energy_above_hull_meV_per_atom": 18, "cohesive_energy_eV_per_atom": 2.56, "band_gap_eV": 2.9, "gap_is_direct": true, "least_direct_gap_eV": 2.9, "density_g_per_cm3": 4.24, "volume_Å3_per_atom": 47.76, "magnetic_order": "none", "formation_energy_with_spin_orbit_eV_per_atom": -1.009, "band_gap_with_spin_orbit_eV": 2.62, "least_direct_gap_with_spin_orbit_eV": 2.62, "dimensions_of_bonding": 3, "is_polar": false, "nearest_neighbours_Å": {"In–I": 2.72, "Rb–I": 3.64, "Cs–I": 4.06}, "neighbours": {"Cs": "12 I (6 at 4.06 and 6 at 4.54 Å) [CsI₁₂ cuboctahedron]", "Rb": "6 I at 3.64 Å [RbI₆ octahedron]", "In": "4 I (1 at 2.72 and 3 at 2.74 Å) [InI₄ tetrahedron]", "I1": "1 In at 2.72 Å and 3 Cs at 4.54 Å", "I2": "1 In at 2.74 Å, 1 Rb at 3.64 Å and 1 Cs at 4.06 Å"}, "lowest_mixture_of_other_formulas": [{"formula": "CsInI4", "space_group": "P2_1/c", "share_of_atoms": 0.5, "formation_energy_eV_per_atom": -1.058, "structure_is_from": "the Materials Project"}, {"formula": "RbInI4", "space_group": "R3c", "share_of_atoms": 0.5, "formation_energy_eV_per_atom": -1.017, "structure_is_from": "the Materials Project"}], "energy_above_that_mixture_meV_per_atom": 18}, "notes_on_the_results": {"notes": ["No moments survive from a start with parallel spins.", "The band gap is direct, at Γ."], "on_the_method": {"known_error": "On compounds with a large volume per atom in our tests, it missed measured formation enthalpies by 0.06 eV per atom and volumes by 1.7% on average. Its competing phases and elements may have used any of our builds. Put on one zero, their energies agreed within 0.13 meV per atom in nine of ten, but about one magnetic run in fifty ended in another state."}}, "run_times": {"relaxation_and_ground_state": ["The learned potential PET-MAD, first guess at the structure, which DFT may not use (12 atoms): 12 s on 4 vCPUs (AMD EPYC).", "Our DFT code, r²SCAN+rVV10 single point, 2 runs (12 atoms): 11 s (16 k-points) and 22 s (25 k-points, spin-polarised) on 4 vCPUs (Intel Xeon).", "Our DFT code, r²SCAN+rVV10 relaxation, 2 runs (12 atoms): 6 s (81 k-points, 2 steps) and 9 s (25 k-points, 8 steps) on 16 vCPUs (AMD EPYC).", "Our DFT code, r²SCAN+rVV10 single point with band energies (12 atoms, 25 k-points, bands at 32 k-points): 6 s on 16 vCPUs (AMD EPYC).", "Our DFT code, r²SCAN+rVV10 single point with band energies (12 atoms, 25 k-points, bands at 3 k-points): 18 s on 4 vCPUs (Intel Xeon).", "Our DFT code, r²SCAN+rVV10+SOC single point with band energies, 2 runs (12 atoms, 16 k-points): 12 s (with a search for the band edges over many further k-points) and 21 s (bands at 8 k-points) on 16 vCPUs.", "Together these used 19 vCPU-minutes."]}}